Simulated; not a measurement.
{"formula": "Ga3AlP4", "space_group": "P-43m", "property": "point defect", "of": {"defect": "Si on Ga's site"}, "method": {"name": "HSE06 supercell at one k-point, with the atoms relaxed from where r²SCAN left them after a search in PBEsol, and corrected for its size, with r²SCAN's changes of energy in a larger supercell of 96 atoms", "program": "VASP 6.6.1, with our DFT code for the band gap and the permittivities, and pydefect 0.10.1 for the correction", "known_error": "Twenty donors' levels were 0.13 eV from measured ones on average, but the eight deeper than 0.1 eV were 0.3 off and the worst 1.2; those tests had no larger supercell and no relaxation in the hybrid."}, "notes": ["Charges from +1 to −1 were calculated, in a supercell of 48 atoms whose images lie 9.5 Å apart. There, at one mean-value k-point, away from Γ, VASP relaxed eight defect structures with PBEsol, and then, with r²SCAN, the best at each charge that the defect held. A relaxation stops, often at its first step in the second functional, once it is predicted to gain under 4 meV more in the first or 8 meV in the second, and that gain is counted. One that runs out of steps may have up to 50 meV left. The size correction (after Kumagai and Oba) uses a static permittivity of 10.9.", "A DX centre isn't ruled out, since the search has missed that deep state of charge −1 in other such donors. Only the nearest neighbours are listed, so longer bonds may be left out.", "A shallow level's depth isn't the hybrid's own, since the model takes its mass and permittivity from the study in r²SCAN.", "The remaining notes are on the crystal's structure and ground state.", "The gap in r²SCAN is typically 20 to 30% too narrow, by our tests."], "caution": "Some of these results are doubtful; see the notes after them.", "structure": {"cell": {"a": 5.46}, "sites": [["Ga", "3c", 0, 0.5, 0.5], ["Al", "1a", 0, 0, 0], ["P", "4e", 0.25, 0.25, 0.25]], "relaxed_in": "r²SCAN", "starting_structure": "an ordered model of a disordered alloy, made by putting other elements into a structure from the Materials Project or the Crystallography Open Database and relaxing it with the learned potential PET-OMat"}, "values": {"host_band_gap_eV": 2.29, "stable_charges": [1, 0], "transition_levels": [{"charges": "+1/0", "above_valence_band_eV": 2.25, "below_conduction_band_eV": 0.04, "kind": "shallow donor"}]}, "ground_state": {"method": "r²SCAN", "program": "our DFT code", "energy_above_hull_meV_per_atom": 3, "magnetic_order": "none"}, "notes_on_the_results": {"notes": ["VASP then relaxed the perfect cell and three of the defect's structures in HSE06, on the same lattice. The perfect cell's atoms hardly moved. The valence-band top is the perfect cell's highest level, moved by r²SCAN's step from its k-point to the true top, and the gap of 2.3 eV is HSE06's by our DFT code.", "With r²SCAN, VASP also relaxed the states that are stable or nearly so in a larger supercell, of 96 atoms whose images lie 13.4 Å apart, and corrected them likewise. That changed their energies by +0.01 eV at +1. HSE06 wasn't run in that cell, and its energies at those charges are given the same changes.", "As the Fermi level rises through the gap, the defect's charge goes from +1 to 0. (+1/0) is shallow: no deeper state of its electron was found, and a hydrogen-like model with a calculated band mass of 0.34 free-electron masses binds it by roughly 0.039 eV. No negative state was found to be stable in the gap (though the crossing (+1/−1) lies only 0.18 eV inside the conduction band).", "Counting from the valence-band top, the study from r²SCAN's energies, in the same gap, has (+1/0) shallow, about 0.039 eV from the conduction-band bottom by a hydrogen-like model.", "At a charge of +1, it has 4 P at 2.28 Å, where Ga had 4 P at 2.36 Å.", "At a charge of −1 it can rearrange, but the best such structure that was found misses being stable by 0.40 eV where it comes nearest: it has 3 P at 2.27 Å, where Ga had 4 P at 2.36 Å, and lies 1.2 Å off the site.", "In HSE06 some of the charge is in a band at a charge of 0, so that state is left out.", "The defect's own relaxation in HSE06 gained 0.00 eV at +1 and 0.15 eV at −1.", "These further numbers aren't settled. A state at a charge of 0 isn't counted, since some of the charge is in a band. If it is counted, then by HSE06's own states, at +1, 0 and −1, (+1/0) lies 0.16 eV below the conduction-band bottom. The energy of so spread an electron depends on the cell. At its one k-point, the perfect crystal's lowest empty level lies 0.29 eV above the conduction-band bottom, and the electron gains up to 0.13 eV by exchange with itself."]}, "run_times": {"this_property": ["Our DFT code, r²SCAN single point (8 atoms, 54 k-points): 4 s on 4 vCPUs (AMD EPYC).", "Our DFT code, HSE06 single point with band energies (8 atoms, 54 k-points, bands at 2 k-points): 17 s on 16 vCPUs (AMD EPYC).", "Our DFT code, r²SCAN single point with band energies (8 atoms, 108 k-points, bands at 4 k-points): 5 s on 4 vCPUs (AMD EPYC).", "Our DFT code, r²SCAN DFPT Γ-point phonons, permittivity and Born charges with their ground state (8 atoms, 5×5×5 k-mesh, 5×5×5 k-mesh for the density and further k-points of its own for the field's response): 19 s on 16 vCPUs (AMD EPYC).", "pydefect, finite-size charge corrections, 10 runs: 2 to 3 s each on 4 vCPUs, summing to 23 s.", "Its runs, timed or not, include those on the perfect crystal, and the semilocal search for the defect's structures."]}}